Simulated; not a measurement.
{"formula": "FePt2Ag", "space_group": "R-3m", "property": "plasma frequency and Fermi velocity", "method": {"name": "r²SCAN", "program": "The DFT code and BoltzTraP2 26.3.1", "known_error": "In our tests on 28 metals, its plasma frequencies missed the measured ones by 13% in the median and were mostly too high, most of all in the magnets Fe and FeSn, at 1.7 and 2.6 times the measured."}, "notes": ["BoltzTraP2 interpolated the bands from 338 irreducible k-points. The sums over the Fermi surface are at 300 K, without spin–orbit coupling. The plasma frequency is Drude's, unscreened. All electrons are taken to have one mean free path λ, which isn't calculated. Correlations that make electrons heavier are left out.", "These are the figures of the magnetic order that is given, and can change much with that order.", "The remaining notes are on the crystal's structure and ground state.", "r²SCAN puts the magnetic metals Cr, Fe and Co too low in energy beside many of their compounds, so one that has been made can seem unstable, most of all where that element is among its competing phases.", "r²SCAN can give a metal moments that are too large, or that the real one lacks, and can choose the wrong order."], "caution": "The crystal's structure or ground state is in some doubt; see the notes after the results.", "values": {"plasma_frequency_eV": 6.87, "rms_fermi_velocity_1e5_m_per_s": 7.03, "resistivity_times_mean_free_path_1e-16_ohm_m2": 8.15, "lowest_plasma_frequency_eV": 5.22, "highest_plasma_frequency_eV": 7.56, "resistivity_times_mean_free_path_along_best_axis_1e-16_ohm_m2": 6.62, "resistivity_times_mean_free_path_along_worst_axis_1e-16_ohm_m2": 15.2, "spin_polarisation_of_current_percent": 19}, "structure": {"cell": {"a": 2.774, "c": 27.15}, "sites": [["Fe", "3a", 0, 0, 0], ["Pt", "6c", 0, 0, 0.2566], ["Ag", "3b", 0, 0, 0.5]], "relaxed_in": "r²SCAN", "starting_structure": "a calculated one from the Alexandria database"}, "ground_state": {"method": "r²SCAN", "program": "dft", "energy_above_hull_meV_per_atom": 62, "magnetic_order": "ferromagnetic", "kind_of_order_is_decided_in_this_method": false}, "notes_on_the_results": {"notes": ["The plasma frequency is 7.56 eV in the ab plane and 5.22 along c, with a root mean square of 6.87.", "The resistivity times λ is 6.62 × 10⁻¹⁶ Ω m² in the ab plane and 15.2 along c, with a harmonic mean of 8.15.", "The mean plasma frequency is 5.30 eV for the majority spin and 4.37 eV for the minority spin, which add in squares. In these sums the two spins have 0.17 and 0.38 states per eV and atom, with root-mean-square velocities of 9.85 and 5.35 × 10⁵ m/s. With one relaxation time, the current's spin polarisation is 19%, in favour of the majority spin.", "The remaining notes are on the crystal's structure and ground state.", "The magnetic order is undecided, since the lowest states are too close to rank with confidence."]}, "run_times": {"this_property": ["r²SCAN single point with band energies, 3 runs (4 atoms, 3,456 k-points, spin-polarised): from 15 s (bands at 140 k-points) to 17 s (bands at 320 k-points) on 16 vCPUs (AMD EPYC), summing to 49 s.", "BoltzTraP2, band interpolation and Boltzmann transport, 2 runs (4 atoms, 12 bands): 16 s (140 irreducible k-points) and 20 s (338 irreducible k-points) on 4 vCPUs (AMD EPYC).", "Together these used 15 vCPU-minutes."]}}